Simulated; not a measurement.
{"formula": "CoIrPt6", "space_group": "I4/mmm", "property": "Mössbauer parameters", "of": {"nucleus": "193Ir"}, "method": {"name": "r²SCAN", "program": "dft", "known_error": "These runs use the DFT code's usual PAW data, as the ground state did."}, "notes": ["The hyperfine field rests on the calculated magnetic order, leaves out its orbital and dipolar parts, which can be as large, and isn't given as a value. It has hardly been tested at this nucleus, and may be several times off.", "Spin–orbit coupling is left out, which can move the gradients at and beside Ir and Pt. In our tests it moved some heavy elements' by next to nothing, and Bi's in Bi₂Se₃ by over half.", "The gradients are those of the magnetic state, whose order, uneven filling of the orbitals or slight distortion can give a site a gradient or an asymmetry that the structure's symmetry forbids.", "The remaining notes are on the crystal's structure and ground state.", "r²SCAN puts the magnetic metals Cr, Fe and Co too low in energy beside many of their compounds, so one that has been made can seem unstable, most of all where that element is among its competing phases.", "r²SCAN can give a metal moments that are too large, or that the real one lacks, and can choose the wrong order."], "values": {"sites": {"Ir": {"isomer_shift_mm_per_s": -0.2, "quadrupole_splitting_mm_per_s": -0.94, "Vzz_1e21_V_per_m2": -6.08, "asymmetry": 0, "Vzz_axis": "along c", "contact_hyperfine_field_T": null}}}, "structure": {"cell": {"a": 3.867, "c": 15.747}, "sites": [["Co", "2a", 0, 0, 0], ["Ir", "2b", 0, 0, 0.5], ["Pt", "4e", 0, 0, 0.2529], ["Pt", "8g", 0, 0.5, 0.1185]], "relaxed_in": "r²SCAN", "starting_structure": "a calculated one from the Alexandria database"}, "ground_state": {"method": "r²SCAN", "program": "dft", "energy_above_hull_meV_per_atom": 25, "magnetic_order": "antiferromagnetic"}, "notes_on_the_results": {"notes": ["The parameters are for atoms at rest. Velocities are for the γ ray of 73 keV. The splitting has the sign of eQVzz, for the ground level's tabulated quadrupole moment Q of +751 mb (Stone, IAEA, INDC(NDS)-0833, 2021).", "At Ir the calculation gives a contact hyperfine field of size 19.6 T.", "By Löwdin's projections in the DFT code, Ir's d orbitals hold 7.93 electrons, and dxy + dx²−y² − (dxz + dyz)/2 − dz² is +0.09, with z along the axis of Vzz. These counts move charge from anions to cations, so they compare only between sites with like neighbours, and to about 0.03 electron. A positive imbalance makes Vzz more positive, but uneven p orbitals, which aren't counted, often outweigh it.", "The isomer shift is against Ir metal, from the density at the nucleus by a straight line that is fitted to the measured shifts of 7 sites. So few sites make the known error itself unsure, and five of them are complex ions, which we calculated in salts of our own choice."]}, "run_times": {"this_property": ["r²SCAN single point with electric field gradients (16 atoms, 864 k-points, spin-polarised): 34 s on 16 vCPUs (AMD EPYC).", "r²SCAN single point with electric field gradients on a coarser k-mesh as a check (16 atoms, 392 k-points, spin-polarised): 68 s on 4 vCPUs (Intel Xeon).", "r²SCAN single point (16 atoms, 392 k-points, spin-polarised): 44 s on 16 vCPUs (AMD EPYC).", "Together these used 25 vCPU-minutes."]}}